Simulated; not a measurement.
{"formula": "Mn2RuN", "space_group": "R3m", "property": "optical response and colour of a metal", "method": {"name": "r²SCAN", "program": "dft", "known_error": "In our tests on 21 metals, its reflectance near 633 nm missed the measured one by 4 percentage points in the median, but by 19 to 28 in copper, TiN and AuAl₂, and in an earlier test by 38 in VN."}, "notes": ["The spectrum is that of independent particles, without local fields or spin–orbit coupling. The free electrons' damping isn't calculated, but taken as 0.1 eV. The transitions between bands are smeared by 0.1 eV, and their lifetimes, which would smooth peaks and dips, are left out.", "A reflectance is a flat surface's at normal incidence, and the colour is that of its mirror reflection in daylight. They and ε are means over polarisations. The film is free-standing and has that mean ε, and the sunlight is AM1.5G. The sphere is far smaller than the wavelength, and a value for a range is a mean over photon energy.", "These are the figures of the magnetic order that is given, and can change much with that order. The plasma energy and colour can be far off if the moments are false. Its magnetic order, with its orbitals, has less symmetry than the structure, and so adds to any difference between polarisations. Domains, or warmth, would average that part out.", "The lowest plasmon is taken as the first energy at which ε₁ rises through zero with an ε₂ under 2, or under 5 if that zero is sharp.", "The remaining notes are on the crystal's structure and ground state.", "r²SCAN can give a metal moments that are too large, or that the real one lacks, and can choose the wrong order.", "r²SCAN's large moments on Mn made several metals' volumes over 5% too large in our tests."], "caution": "The crystal's structure or ground state is in some doubt; see the notes after the results.", "structure": {"cell": {"a": 2.806, "c": 19.698}, "sites": [["Mn", "3a", 0, 0, 0], ["Mn", "3a", 0, 0, 0.2112], ["Ru", "3a", 0, 0, 0.4401], ["N", "3a", 0, 0, 0.6046]], "relaxed_in": "r²SCAN", "starting_structure": "a calculated one from the Alexandria database"}, "values": {"unscreened_plasma_energy_of_free_electrons_eV": 3.37, "polarisation_of_plasmon_and_onset": "across c", "lowest_plasmon_eV": null, "interband_onset_eV": null, "reflectance_percent": {"450 nm": 59, "550 nm": 58, "633 nm": 58, "650 nm": 59}, "permittivity_at_633_nm": {"ε1": -0.83, "ε2": 26}, "interband_ε2": {"0.5 eV": 114, "0.75 eV": 70, "1 eV": 48, "1.25 eV": 37, "1.5 eV": 29, "2 eV": 26, "3 eV": 19, "5 eV": 7.5}, "plasmonic_quality_−ε1/ε2_at_633_nm": 0.03, "colour_CIELAB": {"L*": 81, "a*": 0, "b*": 0, "C*": 1}, "sunlight_absorbed_by_an_opaque_piece_percent": 37, "daylight_through_a_10_nm_film_percent": 17, "width_of_hyperbolic_range_eV": null, "absorption_of_a_small_sphere_in_water_um2_per_um3": {"400 to 700 nm": 11, "700 to 1350 nm": 4.2}, "mean_interband_ε2_from_800_to_2500_nm": 56}, "ground_state": {"method": "r²SCAN", "program": "dft", "energy_above_hull_meV_per_atom": 101, "magnetic_order": "antiferromagnetic"}, "notes_on_the_results": {"notes": ["The free electrons' plasma energy is 3.37 eV (3.6 across c and 3.0 along c). The plasmon is given for light polarised across c, where the crystal conducts best. That polarisation's ε₁ first rises through zero at 1.45 eV, but with an ε₂ of 30 that is too damped to count as a plasmon. That polarisation has no plasmon up to 24 eV.", "For light polarised across c, the ε₂ of the transitions between bands is already over 1 at 0.3 eV, the lowest energy that is looked at, so no onset is given.", "At 633 nm, by axis, ε is −1.5 + 28i across c and 0.47 + 22i along c. Depending on the polarisation, it reflects 60% across c and 55% along c, a contrast of 6 points by the unrounded values.", "The absorption of a small sphere of it in water has no strong, clear peak between 0.5 and 5 eV, but rises to 71 μm² per μm³ by 5 eV. The sphere's plasmon needs ε₁ near −3.5 and a small ε₂.", "From 1.38 eV to 2.57 eV, ε₁ is negative for one polarisation and positive for another, and that is the widest of several such stretches. But to count as hyperbolic it has to be larger in size than ε₂ in both, and no such range is 0.05 eV wide. Within that stretch it comes nearest at 1.56 eV, where ε is 2.5 + 31i across c and −4.8 + 28i along c.", "The order of its spins splits polarisations that the structure makes alike, so its contrast between polarisations and any hyperbolic range may owe something to that order, and aren't given as values.", "The remaining notes are on the crystal's structure and ground state.", "In its magnetic order, a distortion strains the crystal by up to 0.5% and shifts atoms by up to 0.05 Å, which is averaged out in the structure that is given."]}, "run_times": {"this_property": ["r²SCAN single point with independent-particle optics (8 atoms, 3,136 k-points, 112 bands, k·p interpolation between the k-points, spin-polarised): 6.2 min on 16 vCPUs (AMD EPYC)."]}}